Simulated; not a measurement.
{"formula": "Ni5Pt2Cu2", "space_group": "C2/m", "property": "electric field gradients and quadrupole couplings", "method": {"name": "r²SCAN", "program": "our DFT code", "known_error": "These runs use our DFT code's usual PAW data, as the ground state did."}, "notes": ["The gradients are for atoms at rest. Vzz is the tensor's principal value of largest size. A coupling is the size of eQVzz/h, for the isotope's tabulated quadrupole moment Q (Stone, IAEA, INDC(NDS)-0833, 2021). A site's number counts its element's sites in the structure's order.", "Spin–orbit coupling is left out, which can move the gradients at and beside Pt. In our tests it moved some heavy elements' by next to nothing, and Bi's in Bi₂Se₃ by over half.", "We haven't compared a gradient at Pt with measurement, so the known error doesn't cover it.", "The gradients are those of the magnetic state, whose order, uneven filling of the orbitals or slight distortion can give a site a gradient or an asymmetry that the structure's symmetry forbids. Where it makes a site's atoms differ, the largest is given. An NQR line leaves out the hyperfine field of that order, which would split it.", "The remaining notes are on the crystal's structure and ground state.", "r²SCAN can give a metal moments that are too large, or that the real one lacks, and can choose the wrong order."], "caution": "Some of these results are doubtful; see the notes after them.", "structure": {"cell": {"a": 10.873, "b": 3.606, "c": 5.782, "beta": 108.76}, "sites": [["Ni", "2a", 0, 0, 0], ["Ni", "4i", 0.2233, 0, 0.3246], ["Ni", "4i", 0.3287, 0, 1.0002], ["Pt", "4i", 0.4414, 0, 0.6744], ["Cu", "4i", 0.1164, 0, 0.6749]], "relaxed_in": "r²SCAN", "starting_structure": "a calculated one from the Alexandria database"}, "values": {"sites": {"Ni1": {"Vzz_1e21_V_per_m2": -2.5, "asymmetry": 0.87, "isotope": "61Ni", "quadrupole_coupling_size_MHz": 9.79, "highest_NQR_line_MHz": 5.48}, "Ni2": {"Vzz_1e21_V_per_m2": -1.32, "asymmetry": 0.45, "isotope": "61Ni", "quadrupole_coupling_size_MHz": 5.18, "highest_NQR_line_MHz": 2.68}, "Ni3": {"Vzz_1e21_V_per_m2": -2.68, "asymmetry": 0.49, "isotope": "61Ni", "quadrupole_coupling_size_MHz": 10.5, "highest_NQR_line_MHz": 5.45}, "Pt": {"Vzz_1e21_V_per_m2": 5.34, "asymmetry": 0.71, "Vzz_axis": "along b"}, "Cu": {"Vzz_1e21_V_per_m2": -0.93, "asymmetry": 0.67, "isotope": "63Cu", "quadrupole_coupling_size_MHz": 4.95, "highest_NQR_line_MHz": 2.66}}}, "ground_state": {"method": "r²SCAN", "program": "our DFT code", "energy_above_hull_meV_per_atom": 52, "magnetic_order": "ferromagnetic"}, "notes_on_the_results": {"notes": ["By Löwdin's projections in our DFT code, Pt's d orbitals hold 9.11 electrons, and dxy + dx²−y² − (dxz + dyz)/2 − dz² is −0.02, with z along the axis of Vzz. These counts move charge from anions to cations, so they compare only between sites with like neighbours, and to about 0.03 electron. A positive imbalance makes Vzz more positive, but uneven p orbitals, which aren't counted, often outweigh it.", "The gradient at Pt is what is left of large parts that cancel.", "The gradient at Ni1, Ni2 and Ni3 is less sure than the known error says. In our repeats of gradients over 0.3 × 10²¹ V/m² that passed our other checks, our DFT code's and VASP's sizes differed by over a quarter at 17 of 48 sites of Ni, against 4% of the sites of most other elements.", "At Ni1, Ni2, Ni3 and Cu, a coarser mesh of k-points may change the gradient by up to a quarter, or by 0.04 × 10²¹ V/m² where it is small.", "Where the asymmetry is near 1, Vzz's sign and axis say little."]}, "run_times": {"this_property": ["Our DFT code, r²SCAN single point with electric field gradients (9 atoms, 4,200 k-points, spin-polarised): 2.7 min on 16 vCPUs (Intel Xeon).", "Our DFT code, r²SCAN single point with electric field gradients on a coarser k-mesh as a check (9 atoms, 1,760 k-points, spin-polarised): 2.2 min on 16 vCPUs (Intel Xeon).", "Our DFT code, r²SCAN single point (9 atoms, 972 k-points, spin-polarised): 1.9 min on 16 vCPUs (Intel Xeon).", "Together these used 1.8 vCPU-hours."]}}